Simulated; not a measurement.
{"formula": "FeVSe3", "space_group": "P2_1", "property": "magnetic ground state among collinear orders", "method": {"name": "r²SCAN+rVV10", "program": "dft", "known_error": "On insulators without a U in our tests, it told rightly whether a magnet has a net moment or is an antiferromagnet in 124 of 135, missed measured ordered moments by 0.4 μB on average, and gave an order to 9 of 22 that really have none. Its competing phases and elements may have used any of our builds. Put on one zero, their energies agreed within 0.13 meV per atom in nine of ten, but about one magnetic run in fifty ended in another state."}, "notes": ["The moments are spins alone, and a site's is that within a sphere whose radius is about 0.4 of its atom's shortest bond.", "A label such as Se1 counts that element's sites, in the structure's order.", "r²SCAN's large moments can open a gap in a chalcogenide or pnictide of Fe, Co or Ni that is really a metal, as FeSe is, though a real gap may also be over twice as wide."], "caution": "Some of these results are doubtful; see the notes after them.", "structure": {"cell": {"a": 3.679, "b": 5.993, "c": 9.835, "beta": 99.27}, "sites": [["Fe", "2a", 0.1072, 0, 0.2372], ["V", "2a", 0.3094, 0.8736, 0.6708], ["Se", "2a", 0.1247, 0.6095, 0.2279], ["Se", "2a", 0.2433, 0.1615, 0.4585], ["Se", "2a", 0.4442, 0.6446, 0.885]], "relaxed_in": "r²SCAN+rVV10", "starting_structure": "a calculated one from the Alexandria database"}, "values": {"magnetic_order": "antiferromagnetic", "kind_of_order_is_decided_in_this_method": true, "net_moment_μB_per_formula_unit": 0.0, "site_moments_μB": {"Fe": [3.27, -3.27], "V": [1.55, -1.55], "Se1": [0.07, -0.07], "Se2": [0.06, -0.06]}, "list_of_orders": [{"order": "the ground state's order (spins opposed in all of the Fe–V pairs at 2.94 Å, all at 4.28 Å, none of the V–V pairs at 4.79 Å, all at 4.87 Å and none of the Fe–Fe pairs at 5.49 Å)", "energy_meV_per_magnetic_atom": -235}, {"order": "spins opposed in all of the Fe–V pairs at 2.94 Å, all at 4.28 Å, none of the V–V pairs at 4.79 Å, all at 4.87 Å and all of the Fe–Fe pairs at 5.49 Å", "energy_meV_per_magnetic_atom": -234}, {"order": "spins opposed in all of the Fe–V pairs at 2.94 Å, none at 4.28 Å, all of the V–V pairs at 4.79 Å, none at 4.87 Å and none of the Fe–Fe pairs at 5.49 Å", "energy_meV_per_magnetic_atom": -231}, {"order": "Fe opposed to V (spins opposed in all of the Fe–V pairs at 2.94 Å, all at 4.28 Å, none of the V–V pairs at 4.79 Å, none at 4.87 Å and none of the Fe–Fe pairs at 5.49 Å)", "energy_meV_per_magnetic_atom": -134}, {"order": "parallel spins", "energy_meV_per_magnetic_atom": 0}]}, "ground_state": {"method": "r²SCAN+rVV10", "program": "dft", "energy_above_hull_meV_per_atom": 71}, "notes_on_the_results": {"notes": ["By their coarse meshes of k-points, the list's energies can be several meV off.", "The crystal's relaxation began in space group Ama2 with 10 atoms in the primitive cell, and didn't keep that symmetry.", "Spins are opposed in all of the Fe–V pairs at 2.94 Å and in none at 3.13 Å.", "This is the lowest state found from 43 collinear starts. The list's distances and energies, per Fe or V atom, are from rougher runs with fewer k-points, on one structure close to the final one. With the two compared states relaxed and with the full k-points, this state lies 60 meV per Fe or V atom below the state that parallel spins led to. Some spins of a parallel start turned over by themselves, so there is no relaxed parallel state to compare with. The list leaves out further states. In the list, the states at −134 and 0 are metals.", "The state that parallel spins led to gains 54 meV per Fe or V atom by a distortion that changes the crystal's symmetry, to which an opposed order led, and the comparison allows for that."]}}